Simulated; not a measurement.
{"formula": "MnAuBr4", "space_group": "P-1", "property": "relaxed structure and formation energy", "method": {"name": "r²SCAN+U+rVV10 (U = 1.7 eV on Mn)", "program": "dft", "known_error": "On oxides and halides with a U in our tests, it missed measured formation enthalpies by 0.03 eV per atom and volumes by 2% on average. Its competing phases and elements may have used any of our builds. Put on one zero, their energies agreed within 0.13 meV per atom in nine of ten, but about one magnetic run in fifty ended in another state."}, "notes": ["The values with spin–orbit coupling rest on a further run, with no atom moved and the spins started along c. All the others leave it out.", "The hull is built from a list of measured and predicted phases of these elements, in the same method. Most of those were relaxed by a learned potential and then loosely by DFT, which in a few left the potential's cell as it was.", "The energies of the metals with a U, and of O₂, F₂ and Cl₂, each have a shift that is fitted to measured formation enthalpies.", "A label such as Br1 counts that element's sites, in the structure's order.", "The formation energy is relative to Mn's fitted energy, fcc Au and solid Br₂.", "Our list of phases has no other structure of this formula, so none was compared.", "Its gap is called direct or indirect in the zone of the magnetic cell, which is twice as large as the crystal's primitive cell and folds its bands.", "r²SCAN+U+rVV10 can choose the wrong magnetic order, or give one to a crystal that really has none."], "caution": "Some of these results are doubtful; see the notes after them.", "structure": {"cell": {"a": 6.607, "b": 6.671, "c": 7.894, "alpha": 94.34, "beta": 92.13, "gamma": 103.59}, "sites": [["Mn", "2i", 0.2378, 0.0073, 0.3812], ["Au", "2i", 0.2519, 0.4938, 0.1367], ["Br", "2i", 0.0218, 0.7405, 0.1148], ["Br", "2i", 0.0337, 0.7742, 0.6023], ["Br", "2i", 0.458, 0.2309, 0.1521], ["Br", "2i", 0.4918, 0.2342, 0.6404]], "relaxed_in": "r²SCAN+U+rVV10 (U = 1.7 eV on Mn)", "before_relaxation": {"source": "a calculated one from the Alexandria database", "space_group": "C2/c", "cell": {"a": 7.347, "b": 18.368, "c": 6.475, "beta": 90.96}, "sites": [["Mn", "4e", 0, 0.0543, 0.25], ["Au", "4e", 0, 0.6524, 0.25], ["Br", "8f", 0.1953, 0.0478, 0.5614], ["Br", "8f", 0.1998, 0.157, 0.0901]]}}, "values": {"formation_energy_eV_per_atom": -0.627, "energy_above_hull_meV_per_atom": 79, "band_gap_eV": 0.41, "gap_is_direct": false, "least_direct_gap_eV": 0.46, "density_g_per_cm3": 5.64, "volume_Å3_per_atom": 28.06, "magnetic_order": "antiferromagnetic", "kind_of_order_is_decided_in_this_method": true, "net_moment_μB_per_formula_unit": 0.0, "formation_energy_with_spin_orbit_eV_per_atom": -0.619, "band_gap_with_spin_orbit_eV": 0.42, "dimensions_of_bonding": 3, "is_polar": false, "nearest_neighbours_Å": {"Au–Br": 2.47, "Mn–Br": 2.56}, "neighbours": {"Mn": "6 Br at 2.56 to 2.76 Å [MnBr₆ octahedron, angles 84 to 95°]", "Au": "6 Br (4 at 2.47 to 2.76 and 2 at 3.20 to 3.40 Å)", "Br1": "2 Au at 2.50 and 2.76 Å and 1 Mn at 2.76 Å", "Br2": "2 Mn at 2.56 and 2.62 Å (91° apart) and 1 Au at 3.20 Å", "Br3": "2 Au at 2.47 and 3.40 Å and 1 Mn at 2.68 Å", "Br4": "1 Au at 2.67 Å and 2 Mn at 2.67 and 2.72 Å"}, "shortest_distances_of_other_pairs_Å": {"Mn–Mn": 3.7, "Mn–Au": 3.83, "Au–Au": 3.92}, "lowest_mixture_of_other_formulas": [{"formula": "MnBr2", "space_group": "P-3m1", "share_of_atoms": 0.5, "formation_energy_eV_per_atom": -1.259, "structure_is_from": "the Materials Project"}, {"formula": "AuBr3", "space_group": "P2_1/c", "share_of_atoms": 0.444, "formation_energy_eV_per_atom": -0.172, "structure_is_from": "the Materials Project"}, {"formula": "Au", "share_of_atoms": 0.056}], "energy_above_that_mixture_meV_per_atom": 79}, "notes_on_the_results": {"notes": ["A learned potential took the first steps in at least one of the crystal's relaxations, and DFT finished the one that gave this structure. No distortion of lower symmetry was looked for, except any that an order of spins or orbitals brings, so the crystal may be unstable against one.", "The crystal's relaxation began in space group C2/c with 12 atoms in the primitive cell, and didn't keep that symmetry.", "Through its 6 Br, Mn shares edges with 2 Mn and 2 Au, and corners with 4 Au. Through its 6 Br, Au shares edges with 2 Mn and 2 Au, and corners with 4 Mn.", "Occupations of the d shells' natural orbitals, out of 1 for each spin, with U = 1.7 eV on Mn: Mn, majority 1.00 × 3, 0.99, 0.96 and minority 0.13, 0.10, 0.03 × 3.", "The electrons with a U may settle in several states, and this is the lowest that a search found in this cell.", "The crystal has moments on Au, which has no U, and in our tests on such compounds the gap in r²SCAN+U+rVV10 was typically a third of HSE06's."]}, "run_times": {"relaxation_and_ground_state": ["The learned potential PET-OMat, first guess at the structure, which DFT may not use (12 atoms): 7 s on 4 vCPUs (Intel Xeon).", "r²SCAN+U+rVV10 single point, 4 runs (12 atoms, 24 k-points, spin-polarised): 16 to 32 s each on 4 vCPUs (Intel Xeon), summing to 87 s.", "r²SCAN+U+rVV10 single point, 74 runs (spin-polarised): from 8 s (12 atoms, 72 k-points, light settings) to 2.3 min (24 atoms, 120 k-points) on 16 vCPUs, summing to 31 min.", "r²SCAN+U+rVV10 search for the lowest filling of the orbitals, 5 runs (spin-polarised, light settings): from 21 s (12 atoms, 6 k-points) to 77 s (12 atoms, 8 k-points) on 4 vCPUs, summing to 4.8 min.", "r²SCAN+U+rVV10 search for the lowest filling of the orbitals (24 atoms, 4 k-points, spin-polarised, light settings): 30 s on 16 vCPUs (Intel Xeon).", "r²SCAN+U+rVV10 relaxation, 26 runs (spin-polarised): from 13 s (12 atoms, 108 k-points, 2 steps) to 3.6 min (24 atoms, 60 k-points, 20 steps) on 16 vCPUs, summing to 30 min.", "r²SCAN+U+rVV10 single point, 2 runs (12 atoms, 60 k-points, spin-polarised, light settings): 23 to 24 s each on 16 vCPUs (Intel Xeon).", "r²SCAN+U+rVV10 relaxation, 7 runs (spin-polarised): from 24 s (12 atoms, 60 k-points, 7 steps) to 6.8 min (24 atoms, 72 k-points, 6 steps) on 16 vCPUs (Intel Xeon), summing to 13 min.", "r²SCAN+U+rVV10 single point, 29 runs (spin-polarised): from 10 s (12 atoms, 60 k-points, light settings) to 2.6 min (24 atoms, 120 k-points) on 16 vCPUs (Intel Xeon), summing to 18 min.", "r²SCAN+U+rVV10 single point (12 atoms, 32 k-points, spin-polarised): 17 s on 4 vCPUs (Intel Xeon).", "r²SCAN+U+rVV10 single point with band energies, 4 runs (24 atoms, spin-polarised): from 44 s (24 k-points, bands at 15 k-points) to 2.5 min (60 k-points, bands at 132 k-points) on 16 vCPUs (Intel Xeon), summing to 6.2 min.", "r²SCAN+U+rVV10+SOC single point with band energies (24 atoms, 24 k-points, bands at 15 k-points): 9.4 min on 16 vCPUs (Intel Xeon).", "Together these used 29 vCPU-hours."]}}